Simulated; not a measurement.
{"formula": "AgAlBrCl3", "space_group": "P1", "property": "effective masses", "method": {"name": "r²SCAN+rVV10 without spin–orbit coupling or phonons, as the bare bands' conductivity masses, averaged over each edge's carriers at 300 K", "program": "The DFT code and BoltzTraP2 26.3.1", "known_error": "We have no test on bands as narrow as its holes', whose masses depend strongly on the functional, and whose real carriers often hop as small polarons, while in our tests the electrons' masses of 12 semiconductors were 8% off HSE06's."}, "notes": ["A carrier's mass is the harmonic mean over directions.", "The distance to the next band is the least at one k-point, among the states within 0.1 eV of the edge.", "Coordinates of k are in the reciprocal axes of the conventional cell.", "The remaining notes are on the crystal's structure and ground state.", "r²SCAN+rVV10 puts Cu's and Ag's filled d levels too high, so such a compound's gap is typically 1 to 2 eV too narrow, and can close."], "values": {"electron_mass_mₑ": 0.44, "electron_masses_by_direction_mₑ": {"at 9° from [1−10]": 0.42, "at 13° from [111]": 0.43, "at 9° from [11−1]": 0.46}, "electron_density_of_states_mass_mₑ": 0.43, "effective_density_of_conduction_states_at_300_K_per_cm3": 7e+18, "conduction_bottom_at": "Γ", "distance_to_the_next_conduction_band_eV": 1.92, "hole_mass_mₑ": 3.2, "hole_masses_by_direction_mₑ": {"at 5° from the normal to the ac plane": 2.0, "at 20° from the normal to the bc plane": 2.6, "at 3° from c": 16}, "hole_density_of_states_mass_mₑ": 3.6, "effective_density_of_valence_states_at_300_K_per_cm3": 1.7e+20, "valence_top_at": "zone-boundary point k = (0.5, 0.5, −0.5)", "distance_to_the_next_valence_band_eV": 0.1}, "structure": {"cell": {"a": 5.624, "b": 5.647, "c": 6.456, "alpha": 113.77, "beta": 113.99, "gamma": 92.61}, "sites": [["Ag", "1a", 0, 0, 0], ["Al", "1a", 0.2494, 0.7534, 0.4916], ["Br", "1a", 0.8549, 0.419, 0.2493], ["Cl", "1a", 0.1664, 0.1063, 0.7184], ["Cl", "1a", 0.3815, 0.8403, 0.2543], ["Cl", "1a", 0.5559, 0.6227, 0.7196]], "relaxed_in": "r²SCAN+rVV10", "starting_structure": "a calculated one from the Open Quantum Materials Database"}, "ground_state": {"method": "r²SCAN+rVV10", "program": "dft", "energy_above_hull_meV_per_atom": 49, "magnetic_order": "none"}, "run_times": {"this_property": ["r²SCAN+rVV10 single point with band energies, 5 runs (6 atoms, 4×4×4 k-mesh): from 11 s (bands at 320 k-points) to 13 s (bands at 301 k-points) on 16 vCPUs (Intel Xeon), summing to 61 s.", "BoltzTraP2, band interpolation and Boltzmann transport (6 atoms, 4 bands, 726 irreducible k-points): 13 s on 4 vCPUs (AMD EPYC).", "Together these used 17 vCPU-minutes."]}}